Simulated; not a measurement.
{"formula": "PN2H", "space_group": "P2_12_12_1", "property": "Seebeck coefficient against doping and temperature", "of": {"carriers": "electrons"}, "method": {"name": "Boltzmann equation at a constant relaxation time, on HSE06's bands with spin–orbit coupling, as our own script fitted them to its levels and r²SCAN's", "program": "The DFT code and BoltzTraP2 26.3.1", "known_error": "In our only tests with gaps over 1 eV in r²SCAN, on three oxides and TiCoSb, whose gaps reach 2.2 eV, it fell short of all 14 measured coefficients, typically by a third."}, "notes": ["BoltzTraP2 interpolated the bands from 138 k-points that symmetry leaves distinct, and misses further points near the edges by about 1 meV.", "Each mass is that of one parabolic band with as many electrons and the same conductivity or Seebeck coefficient.", "The values without an axis are for grains of all orientations side by side.", "While one sign of carrier conducts, the coefficient depends on how the relaxation time changes with energy, and not on its length. The second set of values has scattering in proportion to the density of states, which in doped crystals missed measurements by more, nearly always falling short, and sometimes had the wrong sign.", "The highest power factor is sought among the dopings of 10¹⁷ to 10²¹ per cm³ that give the coefficient the carriers' own sign, and leave the Fermi level within 0.5 eV of the gap.", "Doping only moves the Fermi level in the static crystal's bands, which is crude at 10²¹ per cm³. Phonon drag and polarons are left out, and whether the crystal can be so doped or so heated isn't calculated.", "The remaining notes are on the crystal's structure and ground state.", "The gap in r²SCAN is typically 20 to 30% too narrow, by our tests."], "values": {"net_doping_per_cm3": [1e+18, 1e+19, 1e+20, 1e+21], "seebeck_coefficient_microvolt_per_K": {"300 K": [-502, -310, -160, -54], "600 K": [-641, -444, -259, -101], "900 K": [-705, -507, -313, -136]}, "seebeck_coefficient_with_scattering_by_density_of_states_microvolt_per_K": {"300 K": [-417, -224, -65, -37], "600 K": [-538, -342, -166, -68], "900 K": [-616, -419, -232, -91]}, "seebeck_coefficient_by_axis_microvolt_per_K": {"a": {"300 K": [-516, -324, -174, -54], "600 K": [-651, -454, -265, -98], "900 K": [-707, -509, -314, -131]}, "b": {"300 K": [-461, -266, -104, -63], "600 K": [-596, -400, -224, -114], "900 K": [-688, -491, -303, -151]}, "c": {"300 K": [-526, -334, -180, -52], "600 K": [-655, -458, -267, -98], "900 K": [-710, -512, -316, -133]}}, "conductivity_over_relaxation_time_1e18_per_ohm_m_s": {"300 K": [0.031, 0.31, 2.8, 27], "600 K": [0.028, 0.28, 2.7, 26], "900 K": [0.027, 0.27, 2.6, 25]}, "conductivity_over_relaxation_time_by_axis_1e18_per_ohm_m_s": {"a": {"300 K": [0.022, 0.22, 2.2, 23], "600 K": [0.022, 0.22, 2.2, 22], "900 K": [0.022, 0.22, 2.2, 21]}, "b": {"300 K": [0.03, 0.29, 2.0, 12], "600 K": [0.018, 0.18, 1.6, 13], "900 K": [0.015, 0.15, 1.4, 13]}, "c": {"300 K": [0.041, 0.41, 4.3, 45], "600 K": [0.044, 0.44, 4.4, 44], "900 K": [0.043, 0.43, 4.3, 42]}}, "fermi_level_above_the_conduction_band_bottom_eV": {"300 K": [-0.08, -0.02, 0.06, 0.23], "600 K": [-0.23, -0.11, 0.02, 0.22], "900 K": [-0.41, -0.23, -0.05, 0.2]}, "conductivity_mass_in_electron_masses": {"300 K": [0.91, 0.92, 1.0, 1.1], "600 K": [1.0, 1.0, 1.0, 1.1], "900 K": [1.1, 1.1, 1.1, 1.1]}, "seebeck_mass_in_electron_masses": {"300 K": [1.1, 1.1, 1.5, 1.8], "600 K": [1.6, 1.6, 1.7, 1.8], "900 K": [1.7, 1.7, 1.7, 1.8]}, "highest_power_factor_over_relaxation_time_1e10_W_per_m_K2_s": {"300 K": 10, "600 K": 28, "900 K": 47}, "doping_at_that_power_factor_per_cm3": {"300 K": 4e+20, "600 K": 6e+20, "900 K": 8e+20}, "seebeck_coefficient_at_that_power_factor_microvolt_per_K": {"300 K": -101, "600 K": -135, "900 K": -149}, "gap_of_these_bands_eV": 6.27}, "structure": {"cell": {"a": 4.682, "b": 4.697, "c": 7.045}, "sites": [["P", "4a", 0.0191, 0.2395, 0.3849], ["N", "4a", 0.1473, 0.4827, 0.2359], ["N", "4a", 0.2134, 0.8986, 0.9894], ["H", "4a", 0.1467, 0.5492, 0.6944]], "relaxed_in": "r²SCAN", "starting_structure": "a calculated one from the Materials Project"}, "ground_state": {"method": "r²SCAN", "program": "dft", "energy_above_hull_meV_per_atom": 0, "magnetic_order": "none"}, "notes_on_the_results": {"notes": ["The bands are r²SCAN's, corrected by a fit to HSE06's own levels at 62 k-points. Near the edges the fit misses a point that is left out of it by about 1 meV, on average.", "The bands have a gap of 6.27 eV, against a gap of 5.40 eV in r²SCAN with spin–orbit coupling.", "Within 0.3 eV of their bottom, the conduction bands have minima at Γ (one valley)."]}, "run_times": {"this_property": ["r²SCAN+SOC single point with band energies, 4 runs (16 atoms, 72 k-points): from 7 s (bands at 14 k-points) to 15 s (bands at 70 k-points) on 16 vCPUs (AMD EPYC), summing to 46 s.", "Gaussian-process model of a hybrid's correction to the bands, 3 runs: 1 to 2 s each on 4 vCPUs (Intel Xeon), summing to 5 s.", "HSE06+SOC single point with band energies, 2 runs (16 atoms, 32 k-points, light settings): 81 s (bands at 20 k-points) and 2.0 min (bands at 28 k-points) on 16 vCPUs (AMD EPYC).", "BoltzTraP2, band interpolation and Boltzmann transport (16 atoms, 16 bands, 138 irreducible k-points): 6 s on 4 vCPUs (Intel Xeon).", "BoltzTraP2, band interpolation and search for valleys (16 atoms, 16 bands, 138 irreducible k-points): 3 s on 4 vCPUs (Intel Xeon).", "Together these used 67 vCPU-minutes."]}}